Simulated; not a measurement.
{"series": "Core levels of the products of the adsorption of SnCl4 on the close-packed faces of bare metals", "what_changes": "the metal", "about": "These values are gathered from the members' own records, and the series may have further members that aren't given here. A pair of members is compared in the methods that have both. The methods disagree on it if two put it in opposite orders, each by more than any stated margin, and it's otherwise too close to tell if one is within that margin. Signs are counted likewise. A percentage is null where the mean size is within the margin. Agreement between methods doesn't show that they're right.", "quantities": [{"quantity": "Sn 3d5/2 binding energy from the Fermi level, in eV", "methods_and_checks": ["Plane-wave PAW DFT in VASP 6.6.1, as the difference of total energies with and without a core hole, corrected on a surface for the hole's periodic images. Each functional takes the same structure, which r²SCAN+rVV10 in our DFT code relaxed, mostly from a learned potential's proposal. Each element's binding energies are tied to one measured line, so the functionals' agreement on their size shows little, and it's their changes between members that test them. The runs have a frozen core, and on our test molecules r²SCAN's 2p shifts of Al, Si, P and S were on average 6 to 7% larger than all-electron PySCF's, by up to 0.6 eV, and some metals' were off by as large a share or more. A small shift whose initial- and final-state parts nearly cancel can be off by a larger one. A member with unlike atoms of an element gives the sort that its note names. Unless the quantity names an element, that atom can be of another element from one member to the next, as the one that binds comes first. Outside metals each face has its own zero, its vacuum level, so a change of binding energy between faces includes that of their potentials, and spectra wouldn't show it as it stands. Members can differ in their site and coverage, and their own records have the known errors."], "members": [{"member": "bare Co(0001)", "note": "3d5/2 of Sn, bonded to 3 Co of the surface; its sort is unchecked against measurements", "r²SCAN": 484.7, "RPBE": 484.75, "PBEsol": 484.75}, {"member": "bare Cu(111)", "note": "3d5/2 of Sn in ClSn, bonded to Cl, and to 3 Cu of the surface; its sort is unchecked against measurements", "r²SCAN": 485.66, "RPBE": 485.61, "PBEsol": 485.59}, {"member": "bare Mo(110)", "note": "3d5/2 of Sn, bonded to 4 Mo of the surface; its sort is unchecked against measurements", "r²SCAN": 484.1, "RPBE": 484.16, "PBEsol": 484.19}, {"member": "bare Ru(0001)", "note": "3d5/2 of Sn, bonded to 3 Ru of the surface; its sort is unchecked against measurements", "r²SCAN": 484.5, "RPBE": 484.52, "PBEsol": 484.53}, {"member": "bare W(110)", "note": "3d5/2 of Sn, bonded to 4 W of the surface; its sort is unchecked against measurements", "r²SCAN": 484.04, "RPBE": 484.1, "PBEsol": 484.13}, {"member": "bare Ir(111)", "note": "3d5/2 of Sn in Cl3Sn, bonded to 3 Cl, and to Ir of the surface; its sort is unchecked against measurements", "r²SCAN": 485.42, "RPBE": 485.37, "PBEsol": 485.35}], "agreement": {"margin": 0.1, "all methods": {"on_each_member's_sign": {"agree": 6, "disagree": 0}, "on_each_pair's_order": {"agree": 14, "disagree": 0, "too_close_to_tell": 1}}, "RPBE against r²SCAN": {"on_each_member's_sign": {"agree": 6, "disagree": 0}, "on_each_pair's_order": {"agree": 14, "disagree": 0, "too_close_to_tell": 1}, "mean_difference": 0.015, "mean_absolute_difference_as_percent_of_the_mean_size": 0.0, "mean_absolute_difference_in_changes_between_members_as_percent_of_their_mean_size": 7.4}, "PBEsol against r²SCAN": {"on_each_member's_sign": {"agree": 6, "disagree": 0}, "on_each_pair's_order": {"agree": 14, "disagree": 0, "too_close_to_tell": 1}, "mean_difference": 0.02, "mean_absolute_difference_as_percent_of_the_mean_size": 0.0, "mean_absolute_difference_in_changes_between_members_as_percent_of_their_mean_size": 10.6}}}, {"quantity": "shift from free SnCl4's Sn bonded to 4 Cl, in eV", "methods_and_checks": ["Plane-wave PAW DFT in VASP 6.6.1, as the difference of total energies with and without a core hole, corrected on a surface for the hole's periodic images. Each functional takes the same structure, which r²SCAN+rVV10 in our DFT code relaxed, mostly from a learned potential's proposal. Each element's binding energies are tied to one measured line, so the functionals' agreement on their size shows little, and it's their changes between members that test them. The runs have a frozen core, and on our test molecules r²SCAN's 2p shifts of Al, Si, P and S were on average 6 to 7% larger than all-electron PySCF's, by up to 0.6 eV, and some metals' were off by as large a share or more. A small shift whose initial- and final-state parts nearly cancel can be off by a larger one. A member with unlike atoms of an element gives the sort that its note names. Unless the quantity names an element, that atom can be of another element from one member to the next, as the one that binds comes first. Outside metals each face has its own zero, its vacuum level, so a change of binding energy between faces includes that of their potentials, and spectra wouldn't show it as it stands. Members can differ in their site and coverage, and their own records have the known errors."], "members": [{"member": "bare Co(0001)", "note": "3d5/2 of Sn, bonded to 3 Co of the surface; counted from free SnCl4's Sn bonded to 4 Cl; its sort is unchecked against measurements", "r²SCAN": -5.28, "RPBE": -5.14, "PBEsol": -4.86}, {"member": "bare Cu(111)", "note": "3d5/2 of Sn in ClSn, bonded to Cl, and to 3 Cu of the surface; counted from free SnCl4's Sn bonded to 4 Cl; its sort is unchecked against measurements", "r²SCAN": -4.48, "RPBE": -4.46, "PBEsol": -4.2}, {"member": "bare Mo(110)", "note": "3d5/2 of Sn, bonded to 4 Mo of the surface; counted from free SnCl4's Sn bonded to 4 Cl; its sort is unchecked against measurements", "r²SCAN": -6.26, "RPBE": -6.06, "PBEsol": -5.79}, {"member": "bare Ru(0001)", "note": "3d5/2 of Sn, bonded to 3 Ru of the surface; counted from free SnCl4's Sn bonded to 4 Cl; its sort is unchecked against measurements", "r²SCAN": -5.45, "RPBE": -5.28, "PBEsol": -5.01}, {"member": "bare W(110)", "note": "3d5/2 of Sn, bonded to 4 W of the surface; counted from free SnCl4's Sn bonded to 4 Cl; its sort is unchecked against measurements", "r²SCAN": -6.04, "RPBE": -5.89, "PBEsol": -5.67}, {"member": "bare Ir(111)", "note": "3d5/2 of Sn in Cl3Sn, bonded to 3 Cl, and to Ir of the surface; counted from free SnCl4's Sn bonded to 4 Cl; its sort is unchecked against measurements", "r²SCAN": -4.01, "RPBE": -3.95, "PBEsol": -3.72}], "agreement": {"margin": 0.1, "all methods": {"on_each_member's_sign": {"agree": 6, "disagree": 0}, "on_each_pair's_order": {"agree": 15, "disagree": 0}}, "RPBE against r²SCAN": {"on_each_member's_sign": {"agree": 6, "disagree": 0}, "on_each_pair's_order": {"agree": 15, "disagree": 0}, "mean_difference": 0.123, "mean_absolute_difference_as_percent_of_the_mean_size": 2.3, "mean_absolute_difference_in_changes_between_members_as_percent_of_their_mean_size": 7.7}, "PBEsol against r²SCAN": {"on_each_member's_sign": {"agree": 6, "disagree": 0}, "on_each_pair's_order": {"agree": 15, "disagree": 0}, "mean_difference": 0.378, "mean_absolute_difference_as_percent_of_the_mean_size": 7.2, "mean_absolute_difference_in_changes_between_members_as_percent_of_their_mean_size": 9.0}}}, {"quantity": "Cl 2p3/2 binding energy from the Fermi level, in eV", "methods_and_checks": ["Plane-wave PAW DFT in VASP 6.6.1, as the difference of total energies with and without a core hole, corrected on a surface for the hole's periodic images. Each functional takes the same structure, which r²SCAN+rVV10 in our DFT code relaxed, mostly from a learned potential's proposal. Each element's binding energies are tied to one measured line, so the functionals' agreement on their size shows little, and it's their changes between members that test them. The runs have a frozen core, and on our test molecules r²SCAN's 2p shifts of Al, Si, P and S were on average 6 to 7% larger than all-electron PySCF's, by up to 0.6 eV, and some metals' were off by as large a share or more. A small shift whose initial- and final-state parts nearly cancel can be off by a larger one. A member with unlike atoms of an element gives the sort that its note names. Unless the quantity names an element, that atom can be of another element from one member to the next, as the one that binds comes first. Outside metals each face has its own zero, its vacuum level, so a change of binding energy between faces includes that of their potentials, and spectra wouldn't show it as it stands. Members can differ in their site and coverage, and their own records have the known errors."], "members": [{"member": "bare Co(0001)", "note": "2p3/2 of Cl, bonded to 3 Co of the surface; its sort is unchecked against measurements", "r²SCAN": 198.66, "RPBE": 198.68, "PBEsol": 198.7}, {"member": "bare Cu(111)", "note": "2p3/2 of Cl, bonded to 3 Cu of the surface; its sort is unchecked against measurements", "r²SCAN": 198.3, "RPBE": 198.36, "PBEsol": 198.38}, {"member": "bare Mo(110)", "note": "2p3/2 of Cl, bonded to 3 Mo of the surface; its sort is unchecked against measurements", "r²SCAN": 199.33, "RPBE": 199.39, "PBEsol": 199.43}, {"member": "bare Ru(0001)", "note": "2p3/2 of Cl, bonded to 3 Ru of the surface; its sort is unchecked against measurements", "r²SCAN": 198.8, "RPBE": 198.87, "PBEsol": 198.94}, {"member": "bare W(110)", "note": "2p3/2 of Cl, bonded to 3 W of the surface; its sort is unchecked against measurements", "r²SCAN": 199.57, "RPBE": 199.61, "PBEsol": 199.64}, {"member": "bare Ir(111)", "note": "2p3/2 of Cl, bonded to 3 Ir of the surface; its sort is unchecked against measurements", "r²SCAN": 198.72, "RPBE": 198.8, "PBEsol": 198.86}], "agreement": {"margin": 0.1, "all methods": {"on_each_member's_sign": {"agree": 6, "disagree": 0}, "on_each_pair's_order": {"agree": 13, "disagree": 0, "too_close_to_tell": 2}}, "RPBE against r²SCAN": {"on_each_member's_sign": {"agree": 6, "disagree": 0}, "on_each_pair's_order": {"agree": 13, "disagree": 0, "too_close_to_tell": 2}, "mean_difference": 0.055, "mean_absolute_difference_as_percent_of_the_mean_size": 0.0, "mean_absolute_difference_in_changes_between_members_as_percent_of_their_mean_size": 4.6}, "PBEsol against r²SCAN": {"on_each_member's_sign": {"agree": 6, "disagree": 0}, "on_each_pair's_order": {"agree": 13, "disagree": 0, "too_close_to_tell": 2}, "mean_difference": 0.095, "mean_absolute_difference_as_percent_of_the_mean_size": 0.0, "mean_absolute_difference_in_changes_between_members_as_percent_of_their_mean_size": 8.6}}}, {"quantity": "shift from free SnCl4's Cl bonded to Sn, in eV", "methods_and_checks": ["Plane-wave PAW DFT in VASP 6.6.1, as the difference of total energies with and without a core hole, corrected on a surface for the hole's periodic images. Each functional takes the same structure, which r²SCAN+rVV10 in our DFT code relaxed, mostly from a learned potential's proposal. Each element's binding energies are tied to one measured line, so the functionals' agreement on their size shows little, and it's their changes between members that test them. The runs have a frozen core, and on our test molecules r²SCAN's 2p shifts of Al, Si, P and S were on average 6 to 7% larger than all-electron PySCF's, by up to 0.6 eV, and some metals' were off by as large a share or more. A small shift whose initial- and final-state parts nearly cancel can be off by a larger one. A member with unlike atoms of an element gives the sort that its note names. Unless the quantity names an element, that atom can be of another element from one member to the next, as the one that binds comes first. Outside metals each face has its own zero, its vacuum level, so a change of binding energy between faces includes that of their potentials, and spectra wouldn't show it as it stands. Members can differ in their site and coverage, and their own records have the known errors."], "members": [{"member": "bare Co(0001)", "note": "2p3/2 of Cl, bonded to 3 Co of the surface; counted from free SnCl4's Cl bonded to Sn; its sort is unchecked against measurements", "r²SCAN": -2.6, "RPBE": -2.7, "PBEsol": -2.46}, {"member": "bare Cu(111)", "note": "2p3/2 of Cl, bonded to 3 Cu of the surface; counted from free SnCl4's Cl bonded to Sn; its sort is unchecked against measurements", "r²SCAN": -3.13, "RPBE": -3.19, "PBEsol": -2.96}, {"member": "bare Mo(110)", "note": "2p3/2 of Cl, bonded to 3 Mo of the surface; counted from free SnCl4's Cl bonded to Sn; its sort is unchecked against measurements", "r²SCAN": -2.31, "RPBE": -2.33, "PBEsol": -2.09}, {"member": "bare Ru(0001)", "note": "2p3/2 of Cl, bonded to 3 Ru of the surface; counted from free SnCl4's Cl bonded to Sn; its sort is unchecked against measurements", "r²SCAN": -2.43, "RPBE": -2.42, "PBEsol": -2.15}, {"member": "bare W(110)", "note": "2p3/2 of Cl, bonded to 3 W of the surface; counted from free SnCl4's Cl bonded to Sn; its sort is unchecked against measurements", "r²SCAN": -1.79, "RPBE": -1.87, "PBEsol": -1.71}, {"member": "bare Ir(111)", "note": "2p3/2 of Cl, bonded to 3 Ir of the surface; counted from free SnCl4's Cl bonded to Sn; its sort is unchecked against measurements", "r²SCAN": -2.0, "RPBE": -2.01, "PBEsol": -1.76}], "agreement": {"margin": 0.1, "all methods": {"on_each_member's_sign": {"agree": 6, "disagree": 0}, "on_each_pair's_order": {"agree": 13, "disagree": 0, "too_close_to_tell": 2}}, "RPBE against r²SCAN": {"on_each_member's_sign": {"agree": 6, "disagree": 0}, "on_each_pair's_order": {"agree": 14, "disagree": 0, "too_close_to_tell": 1}, "mean_difference": -0.0433, "mean_absolute_difference_as_percent_of_the_mean_size": 2.0, "mean_absolute_difference_in_changes_between_members_as_percent_of_their_mean_size": 9.3}, "PBEsol against r²SCAN": {"on_each_member's_sign": {"agree": 6, "disagree": 0}, "on_each_pair's_order": {"agree": 13, "disagree": 0, "too_close_to_tell": 2}, "mean_difference": 0.188, "mean_absolute_difference_as_percent_of_the_mean_size": 7.9, "mean_absolute_difference_in_changes_between_members_as_percent_of_their_mean_size": 15.7}}}, {"quantity": "shift from the substrate's own line, of a surface atom that the species has changed, in eV", "methods_and_checks": ["Plane-wave PAW DFT in VASP 6.6.1, as the difference of total energies with and without a core hole, corrected on a surface for the hole's periodic images. Each functional takes the same structure, which r²SCAN+rVV10 in our DFT code relaxed, mostly from a learned potential's proposal. Each element's binding energies are tied to one measured line, so the functionals' agreement on their size shows little, and it's their changes between members that test them. The runs have a frozen core, and on our test molecules r²SCAN's 2p shifts of Al, Si, P and S were on average 6 to 7% larger than all-electron PySCF's, by up to 0.6 eV, and some metals' were off by as large a share or more. A small shift whose initial- and final-state parts nearly cancel can be off by a larger one. A member with unlike atoms of an element gives the sort that its note names. Unless the quantity names an element, that atom can be of another element from one member to the next, as the one that binds comes first. Outside metals each face has its own zero, its vacuum level, so a change of binding energy between faces includes that of their potentials, and spectra wouldn't show it as it stands. Members can differ in their site and coverage, and their own records have the known errors."], "members": [{"member": "bare Co(0001)", "note": "2p3/2 of surface Co bonded to 9 Co, and to Cl of the species; its own record has a doubt; its sort is unchecked against measurements", "r²SCAN": -0.14, "RPBE": -0.21, "PBEsol": -0.22}, {"member": "bare Cu(111)", "note": "2p3/2 of surface Cu bonded to 9 Cu, and to Cl of the species; its sort is unchecked against measurements", "r²SCAN": -0.19, "RPBE": -0.2, "PBEsol": -0.19}, {"member": "bare Mo(110)", "note": "3d5/2 of surface Mo bonded to 10 Mo, and to Cl of the species; its sort is unchecked against measurements", "r²SCAN": -0.17, "RPBE": -0.18, "PBEsol": -0.17}, {"member": "bare Ru(0001)", "note": "3d5/2 of surface Ru bonded to 9 Ru, and to Cl of the species; its sort is unchecked against measurements", "r²SCAN": -0.25, "RPBE": -0.24, "PBEsol": -0.21}, {"member": "bare W(110)", "note": "4f7/2 of surface W bonded to 10 W, and to Cl of the species; its sort is unchecked against measurements", "r²SCAN": -0.13, "RPBE": -0.13, "PBEsol": -0.13}, {"member": "bare Ir(111)", "note": "4f7/2 of surface Ir bonded to 9 Ir, and to Cl of the species; its sort is unchecked against measurements", "r²SCAN": -0.34, "RPBE": -0.33, "PBEsol": -0.32}], "agreement": {"margin": 0.1, "all methods": {"on_each_member's_sign": {"agree": 6, "disagree": 0}, "on_each_pair's_order": {"agree": 3, "disagree": 0, "too_close_to_tell": 12}}, "RPBE against r²SCAN": {"on_each_member's_sign": {"agree": 6, "disagree": 0}, "on_each_pair's_order": {"agree": 5, "disagree": 0, "too_close_to_tell": 10}, "mean_difference": -0.0117, "mean_absolute_difference_as_percent_of_the_mean_size": 9.0, "mean_absolute_difference_in_changes_between_members_as_percent_of_their_mean_size": null}, "PBEsol against r²SCAN": {"on_each_member's_sign": {"agree": 6, "disagree": 0}, "on_each_pair's_order": {"agree": 3, "disagree": 0, "too_close_to_tell": 12}, "mean_difference": -0.00333, "mean_absolute_difference_as_percent_of_the_mean_size": 11.5, "mean_absolute_difference_in_changes_between_members_as_percent_of_their_mean_size": null}}}]}